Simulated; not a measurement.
{"series": "Core levels of the products of the adsorption of the radicals CH3, NH2, OH and F on Ru(0001), with a full layer of H in fcc hollows", "what_changes": "the element", "about": "These values are gathered from the members' own records, and the series may have further members that aren't given here. A pair of members is compared in the methods that have both. The methods disagree on it if two put it in opposite orders, each by more than any stated margin, and it's otherwise too close to tell if one is within that margin. Signs are counted likewise. A percentage is null where the mean size is within the margin. Agreement between methods doesn't show that they're right.", "quantities": [{"quantity": "shift from the substrate's own line, of a surface atom that the species has changed, in eV", "methods_and_checks": ["Plane-wave PAW DFT in VASP 6.6.1, as the difference of total energies with and without a core hole, corrected on a surface for the hole's periodic images. Each functional takes the same structure, which r²SCAN+rVV10 in our DFT code relaxed, mostly from a learned potential's proposal. Each element's binding energies are tied to one measured line, so the functionals' agreement on their size shows little, and it's their changes between members that test them. The runs have a frozen core, and on our test molecules r²SCAN's 2p shifts of Al, Si, P and S were on average 6 to 7% larger than all-electron PySCF's, by up to 0.6 eV, and some metals' were off by as large a share or more. A small shift whose initial- and final-state parts nearly cancel can be off by a larger one. A member with unlike atoms of an element gives the sort that its note names. Unless the quantity names an element, that atom can be of another element from one member to the next, as the one that binds comes first. Outside metals each face has its own zero, its vacuum level, so a change of binding energy between faces includes that of their potentials, and spectra wouldn't show it as it stands. Members can differ in their site and coverage, and their own records have the known errors."], "members": [{"member": "CH3", "note": "3d5/2 of surface Ru bonded to 2 H and 9 Ru", "r²SCAN": -0.25, "RPBE": -0.25, "PBEsol": -0.25}, {"member": "NH2", "note": "3d5/2 of surface Ru bonded to 2 H and 9 Ru, and to N of the species", "r²SCAN": -0.02, "RPBE": -0.03, "PBEsol": -0.02}, {"member": "F", "note": "3d5/2 of surface Ru bonded to 2 H and 9 Ru; its sort is unchecked against measurements", "r²SCAN": -0.25, "RPBE": -0.24, "PBEsol": -0.24}], "agreement": {"margin": 0.1, "all methods": {"on_each_member's_sign": {"agree": 2, "disagree": 0, "too_close_to_tell": 1}, "on_each_pair's_order": {"agree": 2, "disagree": 0, "too_close_to_tell": 1}}, "RPBE against r²SCAN": {"on_each_member's_sign": {"agree": 2, "disagree": 0, "too_close_to_tell": 1}, "on_each_pair's_order": {"agree": 2, "disagree": 0, "too_close_to_tell": 1}, "mean_difference": 0.0, "mean_absolute_difference_as_percent_of_the_mean_size": 3.8, "mean_absolute_difference_in_changes_between_members_as_percent_of_their_mean_size": 8.7}, "PBEsol against r²SCAN": {"on_each_member's_sign": {"agree": 2, "disagree": 0, "too_close_to_tell": 1}, "on_each_pair's_order": {"agree": 2, "disagree": 0, "too_close_to_tell": 1}, "mean_difference": 0.00333, "mean_absolute_difference_as_percent_of_the_mean_size": 1.9, "mean_absolute_difference_in_changes_between_members_as_percent_of_their_mean_size": 4.3}}}]}